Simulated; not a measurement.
{"formula": "La2Pd3", "space_group": "Cmce", "property": "orbital make-up of the electronic states", "method": {"name": "r²SCAN, with Löwdin's projections of the states", "program": "our DFT code", "known_error": "In our tests on 61 crystals, our DFT code and VASP agreed within 0.05 eV on a centre and 1 point on a share nine times in ten, but another choice of orbitals often changes a share by 10 to 60% of itself, and typically moves a centre by 0.1 eV, or by 0.3 for an early metal's d and 0.7 for a metal's p."}, "notes": ["Our DFT code projects the states on free atoms' orbitals, made orthogonal by Löwdin's method, and our own script averages over energy, so counts and shares are approximate.", "A shell's centre is the mean energy of the middle 80% of its filled states, over all its element's atoms, and its marks are the means around their 10% and 90% points. Its count includes its share of the bonds, so a formally empty shell has one too.", "Energies are from the Fermi level, and states are counted down to −12 eV, or −17 for La 5d. A shell may have gaps between its marks, so its centre is a mean and needn't be a level. Weight in a distant band can pull a mark far out, and the centre too.", "Densities of states are of both spins, and are converged to about 5%, except beside narrow peaks and in dips. Those at the Fermi level are averaged over about 0.1 eV, so beside a steep edge they take in its tail.", "The rest of the states lies in shells that aren't named, such as most elements' outer s, or in no orbital, as between the atoms. Most metals' empty p shells aren't projected on, so their neighbours' counts and shares take in part of that weight.", "The d shell of La is wide enough to take in part of the neighbours' states, so its weight in the filled states and at the Fermi level can be too high.", "The f shell of La is empty in the free atom, so its count is mixed in from other states, and its weight in the filled states and at the Fermi level depends much on the projection."], "structure": {"cell": {"a": 5.574, "b": 9.296, "c": 8.754}, "sites": [["La", "8f", 0, 0.1558, 0.4045], ["Pd", "4a", 0, 0, 0], ["Pd", "8e", 0.25, 0.3992, 0.25]], "relaxed_in": "r²SCAN", "starting_structure": "a calculated one from the Alexandria database"}, "values": {"filled_shells": {"La 5d": {"electrons_per_atom": 2.1, "centre_eV": -2.41, "lower_mark_eV": -4.4, "upper_mark_eV": -0.3}, "La 4f": {"electrons_per_atom": 0.2, "centre_eV": -2.43, "lower_mark_eV": -4.1, "upper_mark_eV": -0.3}, "Pd 4d": {"electrons_per_atom": 9.2, "centre_eV": -3.25, "lower_mark_eV": -4.4, "upper_mark_eV": -2.0}}, "states_at_the_fermi_level_per_eV_per_atom": 0.61, "mean_states_per_eV_per_atom_in_ranges_from_the_fermi_level": {"−1.5 to 0 eV": 0.44, "−0.3 to 0 eV": 0.64, "0 to 0.3 eV": 0.59, "0 to 1.5 eV": 0.93}, "shares_at_the_fermi_level_percent": {"La 5d": 53, "Pd 4d": 18, "La 4f": 4, "the rest": 24}, "states_at_the_fermi_level_per_eV_per_atom_of_its_element": {"La 5d": 0.81, "La 4f": 0.065, "Pd 4d": 0.19}}, "ground_state": {"method": "r²SCAN", "program": "our DFT code", "energy_above_hull_meV_per_atom": 72, "magnetic_order": "none"}, "notes_on_the_results": {"notes": ["Within 1.5 eV of the Fermi level the density of states, per eV and atom and averaged over about 0.1 eV, is highest (1.37) at the upper end of that range. Within 1.5 eV of the Fermi level it is lowest (0.22) at −0.75 eV."]}, "run_times": {"this_property": ["Our DFT code, r²SCAN single point with density of states (10 atoms, 256 k-points, 1,568-point k-mesh for the density of states): 35 s on 16 vCPUs (AMD EPYC)."]}}